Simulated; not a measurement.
{"film": "amorphous In–Ga–Zn oxide (In:Ga:Zn = 2:1:2)", "defect": "one added H", "series": "Added H atoms in amorphous In–Ga–Zn oxide (In:Ga:Zn = 2:1:2), from site to site", "method": "Plane-wave PAW DFT in our DFT code, at the one k-point (¼, ¼, ¼) and at the film's own fixed lattice. r²SCAN found the structures, with the middle of a smooth cutoff at 330 eV in the searches and then at 540 eV. HSE06, DD-PBE0 and HISS are single points at those structures, at 510 eV. DD-PBE0 has 1/ε∞ = 0.265 of exact exchange, by the film's calculated ε∞, and HISS is a double range-separated hybrid. An even number of electrons was relaxed without spin, and then tested for a lower magnetic state in r²SCAN, but in the hybrids only at saddles with a narrow gap. \"HSE06, relaxed\" is no single point, but has each structure converged again in HSE06. At each charge DFT relaxed starting structures about the site, and for a full shell that stayed there a learned potential proposed more. The lowest form at the site was taken, which needn't be the lowest in the cell. Where hops were searched, it then settled, step by step, into any lower minimum that it reaches with its electrons kept, either over less than 0.2 eV or, if that minimum is no hop away, by a way no higher than its lowest hop. Values are for the settled form unless they say otherwise. H was searched throughout one sphere, of radius 3.5 Å about an O, so its forms lie at different places. At +1 it's a hydroxyl. At −1 it was searched as H⁻ on metal, and separately as a hydroxyl beside two electrons that metals trap within 4.2 Å of the H, and a level takes the lower of those in each method unless it says otherwise. That second search mostly began by drawing two metals together as the O between them made way. It had no learned potential, hops or settling, so how fast its form arises is unknown, and charge 0 wasn't started from it. A hop moves an O or H by over 1.5 Å to another site, or changes what an H is bonded to. It keeps any trapped electrons at every minimum and saddle on its way, and in r²SCAN has a barrier back of at least 0.15 eV. Its barrier is r²SCAN's highest saddle over the start, with no zero-point energy or correction for images. Where it has several, those within 0.1 eV of that one were tested too, and some lower ones, as where its prefactor is large. Its rate adds the waiting time over any of them that lengthens the wait by a quarter or more in some method. An untested one may still be the slowest. A rate is along that one way, and counts no time in any minimum but the start. A hop's end may fall further. A single hop may be undone, so these aren't the activation energies of diffusion. Climbing-image nudged elastic bands (NEBs) ran towards the likeliest neighbouring minima. A saddle was sought at each hump, and any that converged was relaxed down both sides, until saddles, or NEBs with no hump, joined the two ends, or a few rounds had run. The lowest hops found are given, with each sort of end in turn. Rates are from harmonic transition-state theory with quantum modes and no thermal expansion, times Skodje and Truhlar's tunnelling factor for a parabolic barrier. A prefactor is one saddle's rate divided by exp(−barrier/kT), so it includes the zero-point energy, which the barrier leaves out. Every method's rate has r²SCAN's prefactor, in which any other mode within 15 cm⁻¹ of zero counts as 15. The modes are the whole cell's, at the lower cutoff. Structures and charges are r²SCAN's. In, Ga and Zn count as bonded to O within 2.65, 2.35 and 2.5 Å, and to H within 2.45, 2.2 and 2.25. A bond to O is broken or made if it passes that by 0.15 Å on both sides. Coordinates are in Å from the O, the vacant site, the H or the middle of two H.", "film's_making": "The film is modelled by 7 cubic, periodic and stoichiometric cells of 161 atoms, with no surface and no hydrogen of their own. A learned potential cooled each from a melt, at 10 K/ps from 1,900 to 700 K, at no pressure. 1 more of this film's cells was dropped for beginning to crystallise. r²SCAN relaxed the cells to zero pressure, though a cube keeps a shear stress of about 1 GPa, and aged them: it put a vacancy (neutral, and +2) or a proton at each O, or a hydride beside each metal atom, relaxed, undid that and relaxed again, and kept any form that was over 0.04 eV lower with no O–O or metal–metal bond. A wider search can still find lower ones. A sputtered or ALD film isn't made so, and its structure may differ.", "known_errors": "At 34 sites r²SCAN's search was repeated with twice the effort and another seed. Of their 50 lowest barriers, 37 stayed within 0.05 eV. The rest moved by a median of 24%, and three several-fold, mostly as the defect began in another form. At the full cutoff and with opposite finite differences, 12 hops' r²SCAN prefactors moved by 0.08 of a decade (root mean square; 20%), but the harmonic approximation itself wasn't tested. Converged again in cells eight times as large, in r²SCAN at the lower cutoff, 61 barriers moved by 0.10 eV (root mean square; 12% of their mean), and most where the defect rearranges the film widely. Nine more had saddles whose filled level lay over r²SCAN's conduction edge or within 0.3 eV of it, and at least four of those ionised. Even with their electrons kept at the defect, the nine fell by 25% on average (17% in HSE06 at those structures), and two by over 75%. At the same structures, 31 r²SCAN barriers differed in VASP by 0.05 eV (root mean square; 6%). Against the RPA at the same structures, 36 barriers of defects with H were on average 12% lower in r²SCAN, and 7 to 8% in HSE06 and DD-PBE0, while HISS's scattered by 12%. For 24 of bare vacancies, the root mean square difference was 5% in HSE06 and DD-PBE0, 10% in r²SCAN and 14% in HISS. ", "lab_check": "We found no measurement of single hops in a film, or of H⁻'s, so only H⁺'s long-range diffusion was tested. For H⁺ in crystalline In₂O₃, HSE06's diffusivity at 450 °C was 6 times the measured one, within our bar of 30 times, but its activation energy was 44% (0.21 eV) too high, which misses our bar of 25%. In amorphous InGaZnO₄, HSE06's diffusivity (a geometric mean of eight cells) was off from four measured ones by a factor of 12 (from the logarithms' root mean square), within the bar of 30, being about 12 times too low at 100 °C and 19 times too high at 400. Its activation energy was 54% (0.44 eV) over the slope through those four, which misses the bar of 25%, and the other methods' were 46 to 68% over. The search was widened after the first comparison, in which HSE06 had a factor of 14 and 61%. The four are from one study, by way of a later paper's figure, of films rich in H whose ratio we took to be 1:1:1, and don't lie on one line: deuterium's slope up to 200 °C is 0.89 eV, and H's from 300 °C is 1.29. In crystalline ZnO, where we set no bar as measured slopes disagree, HSE06's diffusivity at 300 °C was about 85 times two measured ones, which traps may lower. Models of films' anneals and transistors' drift that were built on like calculations have missed their tests against measurements.", "cell": {"atoms": "In28 Ga14 Zn28 O91", "side_Å": 12.69, "film's_density_g/cm³": 6.03}, "site": "cell 7, site 105, an O that was chosen at random, apart from its cell's others", "charges": [{"charge": "+1", "start": {"hydrogen_is": "a hydroxyl", "hydrogen": [{"nearest_O_Å": 0.978, "next_O_Å": 1.99, "between_those_O_Å": 2.86, "nearest_O's_metals": "Zn at 1.96 Å (4 O), Zn at 1.96 Å (4 O), Zn at 2.19 Å (5 O)", "Bader_charge_e": 0.6}]}, "search": "17 relaxations at neighbouring places, 36 NEBs and 45 saddles", "hops": [{"hop": "the proton moves to another O", "saddles_on_the_way": 2, "H_moves_Å": [1.72], "film's_change": {"furthest_move": "Ga by 1.19 Å", "move_over_0.5_Å": "1 Ga and 1 O", "bonds_broken": "2 Ga–O and 1 Zn–O", "bonds_made": "1 Ga–O"}, "saddle": {"its_unstable_mode_moves_most": "H", "hydrogen": [{"nearest_O_Å": 1.224, "next_O_Å": 1.24, "between_those_O_Å": 2.46, "nearest_O's_metals": "Ga at 1.99 Å (5 O), Zn at 2.00 Å (4 O), Zn at 2.01 Å (4 O)", "Bader_charge_e": 0.62}], "atoms_within_3.5_Å_of_the_moving_H_xyz": "H 0.00 0.00 0.00; O 0.82 -0.33 0.85; O -0.76 0.37 -0.90; Ga 0.02 0.58 2.42; In -0.85 -1.56 -1.78; Zn 2.27 1.03 0.69; In -0.13 2.60 -0.61; O -0.94 2.18 1.32; Zn 1.67 -2.13 0.57; O 1.83 1.83 -1.01; O 0.16 -2.91 -0.40; O 1.00 -1.00 -2.67; Zn -2.48 1.17 -1.36; Zn 2.48 0.01 -1.88; O -1.64 -0.13 2.65; Zn -2.66 1.14 1.68; O 1.63 1.65 2.45", "imaginary_wavenumber_cm⁻¹": 888}, "end": {"hydrogen_is": "a hydroxyl", "hydrogen": [{"nearest_O_Å": 0.975, "next_O_Å": 2.23, "between_those_O_Å": 3.2, "nearest_O's_metals": "Zn at 1.99 Å (4 O), In at 2.17 Å (6 O), In at 2.44 Å (6 O)", "Bader_charge_e": 0.59}]}, "end_over_the_start_eV": {"r²SCAN": -0.03, "HSE06": -0.01, "DD-PBE0": 0.0, "HISS": 0.04, "HSE06, relaxed": -0.06}, "barrier_eV": {"r²SCAN": 0.28, "HSE06": 0.39, "DD-PBE0": 0.42, "HISS": 0.6, "HSE06, relaxed": 0.37}, "barrier's_range_across_methods": {"eV": 0.32, "percent_of_their_mean": 77}, "zero-point_change_eV": -0.18, "other_saddles_that_slow_it": [{"over_r²SCAN's_highest_eV": {"r²SCAN": -0.19, "HSE06": -0.24, "DD-PBE0": -0.26, "HISS": -0.37}, "imaginary_wavenumber_cm⁻¹": 42, "zero-point_change_eV": -0.03, "prefactor_THz": {"100 °C": 34.0, "250 °C": 30.0, "400 °C": 29.0}}], "rates": {"100 °C": {"prefactor_THz": 8300.0, "log10_of_the_rate_per_second": {"r²SCAN": 11.9, "HSE06": 10.6, "DD-PBE0": 10.2, "HISS": 7.8, "HSE06, relaxed": 10.8}, "range_in_decades": 4.1, "H's_rate_over_D's": 2.6}, "250 °C": {"prefactor_THz": 2200.0, "log10_of_the_rate_per_second": {"r²SCAN": 12.3, "HSE06": 11.4, "DD-PBE0": 11.2, "HISS": 9.5, "HSE06, relaxed": 11.6}, "range_in_decades": 2.8, "H's_rate_over_D's": 1.8}, "400 °C": {"prefactor_THz": 1100.0, "log10_of_the_rate_per_second": {"HSE06": 11.9, "DD-PBE0": 11.7, "HISS": 10.5, "HSE06, relaxed": 12.0}, "range_in_decades": 1.5, "H's_rate_over_D's": 1.5}}, "notes": ["No rate is given where the highest saddle counted, with its zero-point energy, is under 2kT, or where it would pass kT/h, as the theory then fails.", "Its prefactor is unusually large, as the modes are much softer at the saddle. The harmonic rate may be too high.", "Its rates, and H's over D's (in r²SCAN), count the other saddle given too, while the barrier and the prefactor beside them are those of r²SCAN's highest alone. A height over it is from single points at both saddles, as the search left them, with spin tested only at a narrow gap. Relaxed HSE06 takes HSE06's."]}, {"hop": "the proton moves to another O", "saddles_on_the_way": 2, "at_the_highest": "a rearrangement on the way", "H_moves_Å": [2.33], "film's_change": {"furthest_move": "Ga by 0.91 Å", "move_over_0.5_Å": "1 Ga, 2 O and 1 Zn", "bonds_broken": "1 Ga–O and 2 Zn–O", "bonds_made": "1 Ga–O"}, "saddle": {"its_unstable_mode_moves_most": "O", "hydrogen": [{"nearest_O_Å": 0.996, "next_O_Å": 1.81, "between_those_O_Å": 2.68, "nearest_O's_metals": "Ga at 1.98 Å (5 O), Zn at 2.00 Å (4 O), In at 2.29 Å (5 O)", "Bader_charge_e": 0.63}], "moving_O's_metals": "Zn at 1.88 Å (4 O), Zn at 1.89 Å (4 O)", "atoms_within_3.5_Å_of_the_moving_O_xyz": "O 0.00 0.00 0.00; H -1.67 -0.21 0.66; Zn 1.32 1.33 -0.19; Zn 0.84 -1.66 -0.36; Ga -0.98 1.53 1.78; O -2.34 0.17 1.30; O 0.75 2.23 1.54; O -0.71 -2.45 -1.40; In -1.68 -0.81 -2.46; O 0.99 2.31 -1.88; O -1.75 1.22 -2.35; O -0.19 0.37 3.15; Zn 1.54 0.53 -2.77; O -1.89 2.71 0.41; O 1.99 -1.94 -2.02; O 1.92 -2.76 0.77", "imaginary_wavenumber_cm⁻¹": 69}, "end": {"hydrogen_is": "a hydroxyl", "hydrogen": [{"nearest_O_Å": 0.969, "next_O_Å": 2.6, "between_those_O_Å": 2.94, "nearest_O's_metals": "Ga at 2.02 Å (5 O), Zn at 2.04 Å (4 O), In at 2.25 Å (5 O)", "Bader_charge_e": 0.58}]}, "end_over_the_start_eV": {"r²SCAN": 0.27, "HSE06": 0.35, "DD-PBE0": 0.37, "HISS": 0.43, "HSE06, relaxed": 0.32}, "barrier_eV": {"r²SCAN": 0.71, "HSE06": 0.9, "DD-PBE0": 0.94, "HISS": 1.19, "HSE06, relaxed": 0.9}, "barrier's_range_across_methods": {"eV": 0.48, "percent_of_their_mean": 52}, "zero-point_change_eV": -0.1, "rates": {"100 °C": {"prefactor_THz": 330.0, "log10_of_the_rate_per_second": {"r²SCAN": 4.9, "HSE06": 2.3, "DD-PBE0": 1.8, "HISS": -1.5, "HSE06, relaxed": 2.3}, "range_in_decades": 6.5, "H's_rate_over_D's": 1.2}, "250 °C": {"prefactor_THz": 200.0, "log10_of_the_rate_per_second": {"r²SCAN": 7.5, "HSE06": 5.6, "DD-PBE0": 5.2, "HISS": 2.9, "HSE06, relaxed": 5.6}, "range_in_decades": 4.6, "H's_rate_over_D's": 1.1}, "400 °C": {"prefactor_THz": 160.0, "log10_of_the_rate_per_second": {"r²SCAN": 8.9, "HSE06": 7.4, "DD-PBE0": 7.1, "HISS": 5.3, "HSE06, relaxed": 7.5}, "range_in_decades": 3.6, "H's_rate_over_D's": 1.1}}}, {"hop": "the proton moves to another O", "saddles_on_the_way": 1, "H_moves_Å": [2.33], "film's_change": {"furthest_move": "Ga by 1.14 Å", "move_over_0.5_Å": "1 Ga and 1 O", "bonds_broken": "2 Ga–O and 1 Zn–O", "bonds_made": "1 Ga–O"}, "saddle": {"its_unstable_mode_moves_most": "H", "hydrogen": [{"nearest_O_Å": 1.198, "next_O_Å": 1.25, "between_those_O_Å": 2.39, "nearest_O's_metals": "Ga at 1.86 Å (4 O), Zn at 2.21 Å (4 O), In at 2.25 Å (6 O)", "Bader_charge_e": 0.62}], "atoms_within_3.5_Å_of_the_moving_H_xyz": "H 0.00 0.00 0.00; O -0.26 -0.96 -0.67; O 0.76 0.86 0.50; Zn 1.85 -0.69 -0.07; Ga -0.16 1.72 1.91; In -1.15 0.28 -2.33; Ga -0.81 -2.71 -0.33; O -1.91 1.41 1.81; O -1.23 2.26 -1.82; Zn 1.86 2.56 0.08; O 2.66 -0.84 -1.77; O -1.14 -1.07 2.95; O 0.76 0.68 -3.20; O 2.75 -1.68 1.21", "imaginary_wavenumber_cm⁻¹": 945}, "end": {"hydrogen_is": "a hydroxyl", "hydrogen": [{"nearest_O_Å": 0.974, "next_O_Å": 2.39, "between_those_O_Å": 2.75, "nearest_O's_metals": "Ga at 1.91 Å (4 O), Zn at 2.20 Å (4 O), In at 2.38 Å (6 O)", "Bader_charge_e": 0.6}]}, "end_over_the_start_eV": {"r²SCAN": 0.56, "HSE06": 0.56, "DD-PBE0": 0.57, "HISS": 0.56, "HSE06, relaxed": 0.55}, "barrier_eV": {"r²SCAN": 0.91, "HSE06": 0.91, "DD-PBE0": 0.93, "HISS": 0.97, "HSE06, relaxed": 0.89}, "barrier's_range_across_methods": {"eV": 0.08, "percent_of_their_mean": 9}, "zero-point_change_eV": -0.13, "rates": {"100 °C": {"prefactor_THz": 9900.0, "log10_of_the_rate_per_second": {"r²SCAN": 3.7, "HSE06": 3.7, "DD-PBE0": 3.5, "HISS": 2.9, "HSE06, relaxed": 3.9}, "range_in_decades": 1.1, "H's_rate_over_D's": 5.1}, "250 °C": {"prefactor_THz": 2800.0, "log10_of_the_rate_per_second": {"r²SCAN": 6.7, "HSE06": 6.7, "DD-PBE0": 6.5, "HISS": 6.1, "HSE06, relaxed": 6.8}, "range_in_decades": 0.8, "H's_rate_over_D's": 3.1}, "400 °C": {"prefactor_THz": 1500.0, "log10_of_the_rate_per_second": {"r²SCAN": 8.4, "HSE06": 8.4, "DD-PBE0": 8.2, "HISS": 7.9, "HSE06, relaxed": 8.5}, "range_in_decades": 0.6, "H's_rate_over_D's": 2.5}}, "notes": ["Its prefactor is unusually large, as the modes are much softer at the saddle. The harmonic rate may be too high."]}]}, {"charge": "−1", "start": {"hydrogen_is": "H on metal", "hydrogen": [{"nearest_O_Å": 2.534, "its_metals": "In at 1.81 Å (4 O), Zn at 1.90 Å (4 O)", "Bader_charge_e": -0.41}]}, "search": "59 relaxations at neighbouring places, 30 NEBs and 32 saddles", "ionising": "It can give electrons to the conduction band, as it becomes a hydroxyl. In r²SCAN the lowest such way found has its top 1.44 eV over the start. That is only an upper bound, and has no rate, since the band lies well over its true edge at this k-point.", "hops": [{"hop": "H moves among the metals", "saddles_on_the_way": 3, "H_moves_Å": [2.36], "film's_change": {"furthest_move": "O by 1.28 Å", "move_over_0.5_Å": "5 O and 1 In", "bonds_broken": "2 In–O, 1 Ga–O and 2 Zn–O", "bonds_made": "3 In–O and 1 Zn–O"}, "saddle": {"its_unstable_mode_moves_most": "H", "hydrogen": [{"nearest_O_Å": 2.367, "its_metals": "In at 1.71 Å (4 O), Zn at 1.74 Å (4 O)", "Bader_charge_e": -0.4}], "atoms_within_3.5_Å_of_the_moving_H_xyz": "H 0.00 0.00 0.00; In 0.20 -0.50 1.63; Zn -0.30 0.01 -1.71; O 1.49 0.55 -1.76; O -2.04 0.96 -0.80; O -1.45 -1.53 -1.48; O 2.14 0.38 1.44; Ga -2.50 -0.78 -0.16; O -1.93 -1.04 1.59; Zn -1.24 2.56 -0.17; In 2.37 1.72 -0.25; O 0.65 3.11 -0.06; O -0.44 0.86 3.13", "imaginary_wavenumber_cm⁻¹": 255}, "end": {"hydrogen_is": "H on metal", "hydrogen": [{"nearest_O_Å": 2.325, "its_metals": "In at 1.83 Å (4 O), Zn at 1.86 Å (4 O), Zn at 2.15 Å (4 O)", "Bader_charge_e": -0.45}]}, "end_over_the_start_eV": {"r²SCAN": 0.19, "HSE06": 0.1, "DD-PBE0": 0.08, "HISS": -0.09, "HSE06, relaxed": 0.08}, "barrier_eV": {"r²SCAN": 0.66, "HSE06": 0.62, "DD-PBE0": 0.6, "HISS": 0.41, "HSE06, relaxed": 0.62}, "barrier's_range_across_methods": {"eV": 0.24, "percent_of_their_mean": 42}, "zero-point_change_eV": 0.07, "other_saddles_that_slow_it": [{"over_r²SCAN's_highest_eV": {"r²SCAN": -0.1, "HSE06": -0.1, "DD-PBE0": -0.09, "HISS": 0.01}, "imaginary_wavenumber_cm⁻¹": 75, "zero-point_change_eV": 0.04, "prefactor_THz": {"100 °C": 0.73, "250 °C": 0.96, "400 °C": 1.1}}], "rates": {"100 °C": {"prefactor_THz": 0.32, "log10_of_the_rate_per_second": {"r²SCAN": 2.6, "HSE06": 3.1, "DD-PBE0": 3.3, "HISS": 5.7, "HSE06, relaxed": 3.1}, "range_in_decades": 3.1, "H's_rate_over_D's": 1.1}, "250 °C": {"prefactor_THz": 0.53, "log10_of_the_rate_per_second": {"r²SCAN": 5.4, "HSE06": 5.7, "DD-PBE0": 5.9, "HISS": 7.5, "HSE06, relaxed": 5.7}, "range_in_decades": 2.2, "H's_rate_over_D's": 1.1}, "400 °C": {"prefactor_THz": 0.68, "log10_of_the_rate_per_second": {"r²SCAN": 6.9, "HSE06": 7.1, "DD-PBE0": 7.3, "HISS": 8.5, "HSE06, relaxed": 7.1}, "range_in_decades": 1.6, "H's_rate_over_D's": 1.1}}, "notes": ["Its rates, and H's over D's (in r²SCAN), count the other saddle given too, while the barrier and the prefactor beside them are those of r²SCAN's highest alone. A height over it is from single points at both saddles, as the search left them, with spin tested only at a narrow gap. Relaxed HSE06 takes HSE06's."]}, {"hop": "from H on metal to a hydroxyl", "saddles_on_the_way": 3, "H_moves_Å": [3.34], "film's_change": {"furthest_move": "O by 1.57 Å", "move_over_0.5_Å": "6 O, 3 Zn and 1 Ga", "bonds_broken": "1 In–O and 6 Zn–O", "bonds_made": "3 In–O, 2 Ga–O and 3 Zn–O"}, "saddle": {"its_unstable_mode_moves_most": "H", "hydrogen": [{"nearest_O_Å": 1.478, "its_metals": "Zn at 1.70 Å (3 O), Zn at 1.71 Å (3 O)", "Bader_charge_e": -0.13}], "atoms_within_3.5_Å_of_the_moving_H_xyz": "H 0.00 0.00 0.00; O -1.46 0.16 0.19; Zn 0.86 -1.44 -0.28; Zn 1.09 1.32 -0.05; Ga -1.30 0.91 1.85; O 0.22 2.08 1.63; In -1.98 -0.51 -1.70; O -0.86 -2.33 -1.11; Zn 1.14 0.63 -2.60; O 0.53 2.40 -1.62; O -0.39 -0.47 -3.14; O 1.75 -1.87 -1.96; O 1.65 -2.62 1.00; O 2.82 2.02 -0.02; O -0.52 0.30 3.43", "imaginary_wavenumber_cm⁻¹": 904}, "end": {"hydrogen_is": "a hydroxyl", "hydrogen": [{"nearest_O_Å": 0.977, "next_O_Å": 2.05, "between_those_O_Å": 2.96, "nearest_O's_metals": "Ga at 1.96 Å (5 O), In at 2.23 Å (5 O)", "Bader_charge_e": 0.59}], "trapped_electrons": {"of_the_highest_filled_level": "Zn with 3 O has 18% (and gains 0.44 e), Zn with 3 O has 18% (and gains 0.46 e)", "closest_of_those_metals": "Zn–Zn at 2.53 Å, against 3.28 in the perfect film"}}, "end_over_the_start_eV": {"r²SCAN": 0.63, "HSE06": 0.8, "DD-PBE0": 0.85, "HISS": 1.14, "HSE06, relaxed": 0.77}, "barrier_eV": {"r²SCAN": 1.72, "HSE06": 1.89, "DD-PBE0": 1.92, "HISS": 2.12, "HSE06, relaxed": 1.88}, "barrier's_range_across_methods": {"eV": 0.4, "percent_of_their_mean": 21}, "zero-point_change_eV": -0.08, "rates": {"100 °C": {"prefactor_THz": 850.0, "log10_of_the_rate_per_second": {"HSE06": -10.6, "DD-PBE0": -11.0, "HISS": -13.7, "HSE06, relaxed": -10.5}, "range_in_decades": 3.2, "H's_rate_over_D's": 2.1}, "250 °C": {"prefactor_THz": 490.0, "log10_of_the_rate_per_second": {"HSE06": -3.5, "DD-PBE0": -3.8, "HISS": -5.7, "HSE06, relaxed": -3.4}, "range_in_decades": 2.3, "H's_rate_over_D's": 1.7}, "400 °C": {"prefactor_THz": 390.0, "log10_of_the_rate_per_second": {"HSE06": 0.4, "DD-PBE0": 0.2, "HISS": -1.3, "HSE06, relaxed": 0.5}, "range_in_decades": 1.8, "H's_rate_over_D's": 1.6}}, "notes": ["At the saddle, in r²SCAN, the highest filled level lies over the conduction edge or within 0.3 eV of it, so in a larger cell the band may take its electrons.", "At the end, in r²SCAN and HSE06, the highest filled level lies over the conduction edge or within 0.3 eV of it, so in a larger cell the band may take its electrons."]}]}], "note_on_the_runs": "A run of rough relaxations has up to four, with the time of all and the steps of the longest.", "run_times": ["rough r²SCAN relaxations of a search, in our DFT code, 22 runs (162 atoms): 77 to 609 s each on 8 vCPUs (AMD EPYC, Intel Xeon).", "rough r²SCAN bands, with their saddles and descents, in our DFT code, 66 runs (162 atoms): 135 to 2,586 s each on 8 vCPUs (AMD EPYC, Intel Xeon).", "r²SCAN saddle search and single point, in our DFT code, 6 runs (162 atoms): 174 to 193 s each on 8 vCPUs (AMD EPYC).", "single points in HSE06, DD-PBE0, HISS, with the search for lower states, in our DFT code, 10 runs (162 atoms): 35 to 53 s each on one H200.", "HSE06 saddle search and single point, in our DFT code, 5 runs (162 atoms): 23 to 37 s each on one H200.", "r²SCAN relaxation and single point, in our DFT code, 5 runs (162 atoms): 146 to 267 s each on 8 vCPUs (AMD EPYC, Intel Xeon).", "HSE06 relaxation and single point, in our DFT code, 4 runs (162 atoms): 21 to 27 s each on one H200.", "the whole cell's rough r²SCAN force constants, by finite differences, in our DFT code, 7 runs (162 atoms): 149 to 189 s each on one H200.", "HSE06 relaxation and single point, in our DFT code (162 atoms): 25 s on one H100.", "the whole cell's rough r²SCAN force constants, by finite differences, in our DFT code, 3 runs (162 atoms): 170 to 195 s each on one H100.", "single points in r²SCAN, HSE06, DD-PBE0, HISS, with the search for lower states, in our DFT code, 6 runs (162 atoms): 40 to 58 s each on one H100."]}